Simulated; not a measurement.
{"formula": "RbMoO3(IO3)", "space_group": "Pna2_1", "property": "effective masses", "method": {"name": "r²SCAN without spin–orbit coupling or phonons, as the bare bands' conductivity masses, averaged over each edge's carriers at 300 K", "program": "The DFT code and BoltzTraP2 26.3.1"}, "notes": ["A carrier's mass is the harmonic mean over directions.", "The distance to the next band is the least at one k-point, among the states within 0.1 eV of the edge.", "The remaining notes are on the crystal's structure and ground state.", "The gap in r²SCAN is typically 20 to 30% too narrow, by our tests."], "caution": "Some of these results are doubtful; see the notes after them.", "structure": {"cell": {"a": 7.744, "b": 10.315, "c": 7.38}, "sites": [["Rb", "4a", 0.0198, 0.1193, 0], ["Mo", "4a", 0.0073, 0.4697, 0.2326], ["I", "4a", 0.2219, 0.7407, 0.0678], ["O", "4a", 0.0611, 0.5183, 0.9744], ["O", "4a", 0.0717, 0.1556, 0.5623], ["O", "4a", 0.1319, 0.6516, 0.6687], ["O", "4a", 0.1359, 0.6596, 0.2705], ["O", "4a", 0.2016, 0.3916, 0.2653], ["O", "4a", 0.2193, 0.39, 0.684]], "relaxed_in": "r²SCAN", "starting_structure": "a measured one from the Crystallography Open Database"}, "values": {"electron_mass_mₑ": 3.0, "electron_masses_by_direction_mₑ": {"along c": 1.1, "along b": 26, "along a": 46}, "electron_density_of_states_mass_mₑ": 5.7, "effective_density_of_conduction_states_at_300_K_per_cm3": 3.4e+20, "conduction_bottom_at": "Γ", "distance_to_the_next_conduction_band_eV": 0.0, "hole_mass_mₑ": 4.6, "hole_masses_by_direction_mₑ": {"along a": 3.0, "along c": 5.0, "along b": 8.2}, "hole_density_of_states_mass_mₑ": 5.3, "effective_density_of_valence_states_at_300_K_per_cm3": 3e+20, "valence_top_at": "Γ", "distance_to_the_next_valence_band_eV": 0.0}, "ground_state": {"method": "r²SCAN", "program": "dft", "energy_above_hull_meV_per_atom": 0, "magnetic_order": "none"}, "notes_on_the_results": {"on_the_method": {"known_error": "We have no test on bands as narrow as its electrons' and holes', whose masses depend strongly on the functional, and whose real carriers often hop as small polarons."}}, "run_times": {"this_property": ["r²SCAN single point with band energies, 6 runs (36 atoms, 3×3×3 k-mesh): from 12 s (bands at 9 k-points) to 2.5 min (bands at 320 k-points) on 16 vCPUs (AMD EPYC), summing to 9.0 min.", "r²SCAN single point with band energies (36 atoms, 3×3×3 k-mesh, bands at 1 k-point): 32 s on 4 vCPUs (AMD EPYC).", "BoltzTraP2, band interpolation and Boltzmann transport (36 atoms, 7 bands, 405 irreducible k-points): 8 s on 4 vCPUs (AMD EPYC).", "Together these used 2.4 vCPU-hours."]}}